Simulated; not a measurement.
{"formula": "CsLi2BrCl2", "space_group": "Cmcm", "property": "electric field gradients and quadrupole couplings", "method": {"name": "r²SCAN+rVV10", "program": "dft", "known_error": "In our tests on 74 crystals, 83 quadrupole couplings of various elements lay typically 10% from the measured ones, and within 25% four times in five, though small ones can be far off."}, "notes": ["The gradients are for atoms at rest. Vzz is the tensor's principal value of largest size. A coupling is the size of eQVzz/h, for the isotope's tabulated quadrupole moment Q (Stone, IAEA, INDC(NDS)-0833, 2021).", "The remaining notes are on the crystal's structure and ground state.", "The gap of a halide in r²SCAN+rVV10 is typically 25 to 35% too narrow, by our tests."], "caution": "Some of these results are doubtful; see the notes after them.", "values": {"sites": {"Cs": {"Vzz_1e21_V_per_m2": -4.03, "asymmetry": 0.2, "isotope": "133Cs", "quadrupole_coupling_size_MHz": 0.334, "highest_NQR_line_MHz": 0.071}, "Li": {"Vzz_1e21_V_per_m2": -0.104, "asymmetry": 0.85, "isotope": "7Li", "quadrupole_coupling_size_MHz": 0.101, "highest_NQR_line_MHz": 0.056}, "Br": {"Vzz_1e21_V_per_m2": -3.22, "asymmetry": 0.38, "isotope": "79Br", "quadrupole_coupling_size_MHz": 24.0, "highest_NQR_line_MHz": 12.3}, "Cl": {"Vzz_1e21_V_per_m2": -1.21, "asymmetry": 0.29, "Vzz_axis": "at 89° to its shortest bond (to Li)", "isotope": "35Cl", "quadrupole_coupling_size_MHz": 2.39, "highest_NQR_line_MHz": 1.21}}}, "structure": {"cell": {"a": 9.53, "b": 11.634, "c": 5.864}, "sites": [["Cs", "4c", 0, 0.1742, 0.25], ["Li", "8e", 0.3344, 0, 0], ["Br", "4c", 0, 0.615, 0.25], ["Cl", "8g", 0.2093, 0.892, 0.25]], "relaxed_in": "r²SCAN+rVV10", "starting_structure": "a calculated one from the Alexandria database"}, "ground_state": {"method": "r²SCAN+rVV10", "program": "dft", "energy_above_hull_meV_per_atom": 47, "magnetic_order": "none"}, "notes_on_the_results": {"notes": ["By Löwdin's projections, Cl's p orbital along the axis of Vzz holds 1.89 electrons, and the two across it 1.89 each on average. These counts move charge from anions to cations, so they compare only between sites with like neighbours, and to about 0.03 electron. In our tests an imbalance of under 0.2 electron followed the gradient poorly.", "Where the asymmetry is near 1, Vzz's sign and axis say little.", "The remaining notes are on the crystal's structure and ground state.", "The crystal's relaxation began in space group P2_1/m with 12 atoms in the primitive cell, and ended within 0.03 Å of the higher symmetry of space group Cmcm."]}, "run_times": {"this_property": ["r²SCAN+rVV10 single point with electric field gradients (12 atoms, 120 k-points): 10 s on 16 vCPUs (Intel Xeon).", "r²SCAN+rVV10 single point (12 atoms, 120 k-points): 14 s on 16 vCPUs (Intel Xeon).", "Together these used 6.4 vCPU-minutes."]}}